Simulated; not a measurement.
{"formula": "Ba4Nb3O12", "space_group": "P6_3mc", "property": "surface energy and work function", "of": {"face": "(1 0 -1 1)", "terminations": ["2 O (out of BaO4), with Ba at 0.14 Å beneath it as cut", "BaO2 (out of BaO4), with 2 O at 0.31 Å beneath it as cut"]}, "method": {"name": "r²SCAN on a slab", "program": "dft"}, "notes": ["The cut isn't flat, but goes round some atoms.", "The cut breaks 29.4 Ba–O (2.72 to 3.34 Å) and 4.3 Nb–O (1.99 to 2.23 Å) bonds per nm², for the two new faces together.", "The slab's two sides differ, so its energy and stress are their means, and any pair of numbers is in the order of the terminations.", "The slab is bare and stoichiometric. A learned potential (PET-OMat) chose its cut and starting positions, from which r²SCAN relaxed it, with its middle held.", "The remaining notes are on the crystal's structure and ground state.", "r²SCAN can give a metal moments that are too large, or that the real one lacks, and can choose the wrong order."], "caution": "Some of these results are doubtful; see the notes after them.", "structure": {"cell": {"a": 5.837, "c": 19.18}, "sites": [["Ba", "2a", 0, 0, 0], ["Ba", "2b", "1/3", "2/3", 0.137], ["Ba", "2b", "1/3", "2/3", 0.362], ["Ba", "2b", "1/3", "2/3", 0.7364], ["Nb", "2a", 0, 0, 0.295], ["Nb", "2b", "1/3", "2/3", 0.5569], ["Nb", "2b", "1/3", "2/3", 0.9284], ["O", "6c", 0.1632, 0.8368, 0.2509], ["O", "6c", 0.1701, 0.8299, 0.8689], ["O", "6c", 0.1765, 0.8235, 0.6073], ["O", "6c", 0.4974, 0.5026, 0.9859]], "relaxed_in": "r²SCAN", "starting_structure": "a calculated one from the Materials Project", "slab": {"atoms": 114, "thickness_A": 14.7, "surface_cell": {"a": 5.84, "b": 20.05, "gamma": 81.6}}}, "values": {"mean_surface_energy_J_per_m2": null, "work_function_eV": null}, "ground_state": {"method": "r²SCAN", "program": "dft", "energy_above_hull_meV_per_atom": 84, "magnetic_order": "ferromagnetic", "kind_of_order_is_decided_in_this_method": false}, "notes_on_the_results": {"notes": ["More than 3.5 Å below the face, neighbouring atoms move 1.4 Å against each other as the slab relaxes, so it may no longer be a piece of this crystal. So its figures are unreliable, and none is given as a value.", "The remaining notes are on the crystal's structure and ground state.", "The magnetic order is undecided, since a rougher run with opposed spins, which are slight within the atomic spheres, ended near or below parallel spins and wasn't followed up.", "The ground state's Fermi level lies about 0.2 eV below a gap of about 3.3 eV, with 2 holes between them for every 38 atoms. The crystal's carriers and moments are those of holes in its anions' p bands. A functional without exact exchange spreads such holes too far, and so can a hybrid on the same symmetric structure. A real crystal would probably trap them, on single anions or in bonds between two, and not be a magnetic metal."], "on_the_method": {"known_error": "None applies, since it gives no value."}}, "run_times": {"this_property": ["The learned potential PET-OMat, first guess at the structure, which DFT may not use (38 atoms): 10 s on 4 vCPUs (AMD EPYC).", "The learned potential PET-OMat, screening and relaxations of candidate slabs, 6 runs: from 9 s (at most 96 atoms) to 16 min (at most 176 atoms, 8 faces) on 16 vCPUs, summing to 32 min.", "r²SCAN relaxation in a fixed cell (38 atoms, 49 k-points, spin-polarised, cell with vacuum, 5 steps): 6 s on one H100 GPU.", "r²SCAN single point, 2 runs (38 atoms, spin-polarised): 4.8 min (400 k-points) and 6.3 min (100 k-points, cell with vacuum) on 4 vCPUs (Intel Xeon).", "r²SCAN relaxation in a fixed cell, 4 runs (114 atoms, 14 k-points, spin-polarised, cell with vacuum): from 18 min (10 steps) to 43 min (24 steps) on 16 vCPUs (AMD EPYC), summing to 1.8 h.", "r²SCAN single point, 3 runs (114 atoms, 30 k-points, spin-polarised, cell with vacuum): 9.7 to 13 min each on 32 vCPUs (AMD EPYC), summing to 33 min.", "r²SCAN single point, 3 runs (spin-polarised): from 4.8 min (38 atoms, 390 k-points) to 15 min (114 atoms, 30 k-points, cell with vacuum) on 16 vCPUs (AMD EPYC), summing to 27 min.", "Together these used 63 vCPU-hours and 6 s of an H100.", "These runs were for 5 cuts of its faces together."]}}